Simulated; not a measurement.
{"formula": "AgNO2", "space_group": "C2", "property": "spin–orbit splittings at the band edges", "method": {"name": "r²SCAN with spin–orbit coupling", "program": "dft", "known_error": "In our tests on 11 semiconductors with no atom heavier than tellurium, r²SCAN's split-off energies were typically 5% under the measured ones (in Carrier and Wei, arXiv:cond-mat/0403409), while its gaps are usually too narrow, and its spin splittings have had only one test against measurement (Sakano et al., arXiv:1205.3005)."}, "notes": ["The bands, and so the gap, were made self-consistent with spin–orbit coupling, with no atom moved.", "Coordinates of k are in the reciprocal axes of the conventional cell.", "The remaining notes are on the crystal's structure and ground state.", "r²SCAN+rVV10 puts Cu's and Ag's filled d levels too high, so such a compound's gap is typically 0.8 to 1.5 eV too narrow, and can close."], "caution": "Some of these results are doubtful; see the notes after them.", "values": {"r²SCAN_gap_without_the_coupling_eV": 1.45, "r²SCAN_gap_with_the_coupling_eV": 1.43, "valence_top_at": "near k = (0.99, 0, −0.5)", "conduction_bottom_at": "near k = (0.1, 0.48, −0.5)", "valence_spin_splitting_meV": 4, "valence_spin_splitting_coefficient_α_eV_Å": 0.11, "conduction_spin_splitting_meV": 26}, "structure": {"cell": {"a": 6.805, "b": 5.087, "c": 3.124, "beta": 109.82}, "sites": [["Ag", "2a", 0, 0.0443, 0], ["N", "2a", 0, 0.6039, 0], ["O", "4c", 0.1583, 0.4714, 0.2092]], "relaxed_in": "r²SCAN+rVV10", "starting_structure": "a calculated one from the Materials Project"}, "ground_state": {"method": "r²SCAN+rVV10", "program": "dft", "energy_above_hull_meV_per_atom": 102, "magnetic_order": "none"}, "notes_on_the_results": {"notes": ["r²SCAN's gap with the coupling, 1.43 eV, is well under HSE06's with spin–orbit coupling, 2.73, which can make the spin splittings many times too large.", "Without the coupling, neither edge is a threefold level that lies clear of the other bands, so no split-off energy is given.", "Spins at the valence edge: the band's two branches lie 3.6 meV apart. The edge lies 0.019 Å⁻¹ from the zone-boundary point k = (1, 0, −0.5), where time reversal makes them meet, and under 1 meV higher than the band there. Near that point they part by 2αk, with a linear coefficient α of 0.11 eV Å along [1 0 3] and next to nothing across it. The spins keep mostly to one axis, roughly along [0 0 1]. Their component along it makes up 95% of their squared length, with each direction of k weighted by its splitting squared. Rashba's pattern makes up 43% of the spins' squared length, with the same weights.", "Spins at the conduction edge: the band's two branches lie 26 meV apart. The edge is a valley away from the k-points at which time reversal makes them meet, so it has no linear coefficient. Of such points the band comes nearest to the edge at the zone-boundary point k = (0.5, 0.5, −0.5), 4.5 meV higher, near which its branches part by 2αk, with α of 0.06 eV Å roughly along [3 2 2], under 0.05 along [1 −2 0], and next to nothing at right angles to both.", "The remaining notes are on the crystal's structure and ground state.", "The crystal's relaxation began in space group C2 with 8 atoms in the primitive cell, and ended within 0.03 Å of a smaller cell in that group."]}, "run_times": {"this_property": ["r²SCAN single point, 2 runs (4 atoms): 7 s (196 k-points) and 12 s (768 k-points) on 4 vCPUs (AMD EPYC).", "r²SCAN single point with band energies, 2 runs (4 atoms, 196 k-points): 8 s (bands at 41 k-points) and 9 s (bands at 303 k-points) on 4 vCPUs (AMD EPYC).", "r²SCAN+SOC single point with band energies (4 atoms, 196 k-points, with a search for the band edges over many further k-points): 25 s on 4 vCPUs (AMD EPYC).", "Together these used 4.1 vCPU-minutes."]}}